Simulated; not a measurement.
{"formula": "C9H8Br2O", "space_group": "P2_1/c", "property": "electric field gradients and quadrupole couplings", "method": {"name": "r²SCAN+rVV10", "program": "dft", "known_error": "In our tests on 74 crystals, 83 quadrupole couplings of various elements lay typically 10% from the measured ones, and within 25% four times in five, though small ones can be far off."}, "notes": ["The gradients are for atoms at rest. Vzz is the tensor's principal value of largest size. A coupling is the size of eQVzz/h, for the isotope's tabulated quadrupole moment Q (Stone, IAEA, INDC(NDS)-0833, 2021). A site's number counts its element's sites in the structure's order.", "Our tests had no ²H. Where water or a CH₃, NH₃ or NH₄ group turns, a measured coupling is an average, and can be far smaller.", "The remaining notes are on the crystal's structure and ground state.", "In a crystal of molecules, the gap in r²SCAN+rVV10 was typically 35 to 45% narrower than by G₀W₀ in our tests."], "caution": "Some of these results are doubtful; see the notes after them.", "structure": {"cell": {"a": 9.433, "b": 4.771, "c": 19.826, "beta": 95.39}, "sites": [["C", "4e", 0.0369, 0.0547, 0.4051], ["C", "4e", 0.105, 0.0084, 0.3383], ["C", "4e", 0.1572, 0.1704, 0.4542], ["C", "4e", 0.2214, 0.2254, 0.3419], ["C", "4e", 0.2526, 0.1847, 0.9085], ["C", "4e", 0.2943, 0.17, 0.79], ["C", "4e", 0.3598, 0.5099, 0.4249], ["C", "4e", 0.4018, 0.5261, 0.3054], ["C", "4e", 0.4336, 0.6099, 0.3723], ["H", "4e", -0.0154, 0.6307, 0.9225], ["H", "4e", -0.0039, 0.1657, 0.7425], ["H", "4e", 0.1217, 0.1941, 0.9935], ["H", "4e", 0.1533, 0.7017, 0.8422], ["H", "4e", 0.213, -0.0072, 0.48], ["H", "4e", 0.2677, 0.2361, 0.738], ["H", "4e", 0.3852, 0.5818, 0.4765], ["H", "4e", 0.46, 0.6125, 0.2656], ["O", "4e", 0.0114, 0.0213, 0.279], ["Br", "4e", 0.1198, 0.6671, 0.6092], ["Br", "4e", 0.4155, 0.1289, 0.6082]], "relaxed_in": "r²SCAN+rVV10", "starting_structure": "a measured one from the Crystallography Open Database"}, "values": {"sites": {"C1": {"Vzz_1e21_V_per_m2": 4.64, "asymmetry": 0.24}, "C2": {"Vzz_1e21_V_per_m2": 2.98, "asymmetry": 0.5}, "C3": {"Vzz_1e21_V_per_m2": 1.0, "asymmetry": 0.71}, "C4": {"Vzz_1e21_V_per_m2": 2.56, "asymmetry": 0.38}, "C5": {"Vzz_1e21_V_per_m2": 2.82, "asymmetry": 0.4}, "C6": {"Vzz_1e21_V_per_m2": 3.05, "asymmetry": 0.07}, "C7": {"Vzz_1e21_V_per_m2": 2.18, "asymmetry": 0.22}, "C8": {"Vzz_1e21_V_per_m2": 2.45, "asymmetry": 0.26}, "C9": {"Vzz_1e21_V_per_m2": -3.39, "asymmetry": 0.63}, "H1": {"Vzz_1e21_V_per_m2": 2.77, "asymmetry": 0.04, "isotope": "2H", "quadrupole_coupling_size_MHz": 0.191, "highest_NQR_line_MHz": 0.145}, "H2": {"Vzz_1e21_V_per_m2": 3.0, "asymmetry": 0.22, "isotope": "2H", "quadrupole_coupling_size_MHz": 0.207, "highest_NQR_line_MHz": 0.167}, "H3": {"Vzz_1e21_V_per_m2": 2.74, "asymmetry": 0.02, "isotope": "2H", "quadrupole_coupling_size_MHz": 0.189, "highest_NQR_line_MHz": 0.143}, "H4": {"Vzz_1e21_V_per_m2": 2.54, "asymmetry": 0.07, "isotope": "2H", "quadrupole_coupling_size_MHz": 0.175, "highest_NQR_line_MHz": 0.135}, "H5": {"Vzz_1e21_V_per_m2": 2.68, "asymmetry": 0.02, "isotope": "2H", "quadrupole_coupling_size_MHz": 0.185, "highest_NQR_line_MHz": 0.14}, "H6": {"Vzz_1e21_V_per_m2": 2.84, "asymmetry": 0.05, "isotope": "2H", "quadrupole_coupling_size_MHz": 0.196, "highest_NQR_line_MHz": 0.15}, "H7": {"Vzz_1e21_V_per_m2": 2.86, "asymmetry": 0.06, "isotope": "2H", "quadrupole_coupling_size_MHz": 0.197, "highest_NQR_line_MHz": 0.151}, "H8": {"Vzz_1e21_V_per_m2": 2.86, "asymmetry": 0.07, "isotope": "2H", "quadrupole_coupling_size_MHz": 0.198, "highest_NQR_line_MHz": 0.152}, "O": {"Vzz_1e21_V_per_m2": -16.0, "asymmetry": 0.98, "isotope": "17O", "quadrupole_coupling_size_MHz": 9.92, "highest_NQR_line_MHz": 2.63}, "Br1": {"Vzz_1e21_V_per_m2": 68.7, "asymmetry": 0.05, "Vzz_axis": "towards a neighbouring C", "isotope": "79Br", "quadrupole_coupling_size_MHz": 513, "highest_NQR_line_MHz": 257}, "Br2": {"Vzz_1e21_V_per_m2": 73.4, "asymmetry": 0.09, "Vzz_axis": "towards a neighbouring C", "isotope": "79Br", "quadrupole_coupling_size_MHz": 548, "highest_NQR_line_MHz": 274}}}, "ground_state": {"method": "r²SCAN+rVV10", "program": "dft", "energy_above_hull_meV_per_atom": 174, "magnetic_order": "none"}, "notes_on_the_results": {"notes": ["By Löwdin's projections, Br1's p orbital along the axis of Vzz holds 1.26 electrons, and the two across it 1.95 each on average; Br2's p orbital along the axis of Vzz holds 1.20 electrons, and the two across it 1.94 each on average. These counts move charge from anions to cations, so they compare only between sites with like neighbours, and to about 0.03 electron. In our tests such counts followed large changes of a gradient, but not always those of about 10%.", "Where the asymmetry is near 1, Vzz's sign and axis say little.", "The remaining notes are on the crystal's structure and ground state.", "Its volume ends 6% smaller than in the measured structure from which it began. The calculation leaves out thermal and zero-point expansion."]}, "run_times": {"this_property": ["r²SCAN+rVV10 single point with electric field gradients (80 atoms, 48 k-points): 24 s on 16 vCPUs (Intel Xeon).", "r²SCAN+rVV10 single point (80 atoms, 48 k-points): 47 s on 16 vCPUs (Intel Xeon).", "Together these used 19 vCPU-minutes."]}}